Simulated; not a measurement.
{"formula": "Y2BiO2", "space_group": "I4/mmm", "property": "vacancy", "of": {"defect": "Y vacancy", "charge": 0}, "method": {"name": "r²SCAN supercell, relaxed in a fixed cell", "program": "dft", "known_error": "In 25 pure metals the vacancy's energy was 0.3 eV from the measured one on average and up to 1.1 eV off; no alloy or metallic compound was checked, and of magnetic compounds only two oxides, whose O vacancies were 0.3 and 0.9 eV too high."}, "notes": ["The values leave out spin–orbit coupling."], "structure": {"cell": {"a": 3.869, "c": 13.49}, "sites": [["Y", "4e", 0, 0, 0.3314], ["Bi", "2a", 0, 0, 0], ["O", "4d", 0, 0.5, 0.25]], "relaxed_in": "r²SCAN", "starting_structure": "a calculated one from the Materials Project"}, "values": {"formation_energy_with_its_atom_put_in_its_element_eV": null, "element_as": null, "change_of_net_moment_muB": null}, "ground_state": {"method": "r²SCAN", "program": "dft", "energy_above_hull_meV_per_atom": 0, "magnetic_order": "none"}, "notes_on_the_results": {"notes": ["Its energy isn't settled. The electrons or holes that it frees crowd the bands of so small a supercell, which can make its energy far too high. In a supercell of 60 atoms that repeats every 10.9 Å, the calculation gave 7.07 eV for the vacancy, against hcp Y (space group P6_3/mmc, ferromagnetic in r²SCAN, unlike the real metal; the moments lower it by about 40 meV per atom). A lone vacancy's energy in this crystal may be very different, so nothing here counts as a value. A learned potential (PET-OMat) gave DFT its first guess."]}, "run_times": {"this_property": ["The learned potential PET-OMat, relaxations of a supercell with a vacancy (59 atoms, 1 defect position): 44 s on 16 vCPUs (AMD EPYC).", "r²SCAN relaxation in a fixed cell, 3 runs (16 k-points): from 3.2 min (59 atoms, 8 steps) to 4.2 min (59 atoms, 12 steps) on 16 vCPUs (AMD EPYC), summing to 11 min.", "r²SCAN single point, 3 runs: from 17 s (5 atoms, 1,728 k-points) to 6.8 min (59 atoms, 144 k-points) on 16 vCPUs, summing to 7.9 min.", "r²SCAN single point (5 atoms, 192 k-points): 10 s on 4 vCPUs (Intel Xeon).", "Together these used 5.4 vCPU-hours.", "Its runs, timed or not, include those on the perfect crystal, but not any shared ones behind its element's energy."]}}